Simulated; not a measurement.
{"formula": "Ba2UO2(PO4)2", "space_group": "C2/m", "property": "effective masses", "method": {"name": "r²SCAN without spin–orbit coupling or phonons, as the bare bands' conductivity masses, averaged over each edge's carriers at 300 K", "program": "The DFT code and BoltzTraP2 26.3.1"}, "notes": ["A carrier's mass is the harmonic mean over directions.", "The distance to the next band is the least at one k-point, among the states within 0.1 eV of the edge.", "A density-of-states mass gives the effective density of states at 300 K, and can lie under the conductivity mass where a band isn't parabolic.", "Values are capped at 50 mₑ. A heavier mass is only rough, and the interpolation's noise can make it far too light.", "In reality an actinide's 5f bands are much changed by spin–orbit coupling and by correlation, which are left out, so the figures for any edge that is made of them are only a rough guide.", "Coordinates of k are in the reciprocal axes of the conventional cell.", "The remaining notes are on the crystal's structure and ground state.", "A real form can lie above another if it is made at high pressure or temperature. DFT can also misrank two forms, as r²SCAN puts rutile above anatase, and hcp Co above bcc.", "Where empty 5f levels set the gap, that in r²SCAN can be far narrower than a hybrid functional's, and we haven't tested it against measurement.", "With spin–orbit coupling a gap in r²SCAN is usually too narrow, so it needn't be nearer the real one than the gap without."], "caution": "Some of these results are doubtful; see the notes after them.", "values": {"electron_mass_mₑ": "over 50", "electron_masses_by_direction_mₑ": {"at 6° from c": "over 50", "at 6° from the normal to the bc plane": "over 50", "along b": "over 50"}, "electron_density_of_states_mass_mₑ": 44, "effective_density_of_conduction_states_at_300_K_per_cm3": 7.3e+21, "conduction_bottom_at": "zone-boundary point k = (1, 0, −0.5)", "distance_to_the_next_conduction_band_eV": 0.18, "hole_mass_mₑ": 5.6, "hole_masses_by_direction_mₑ": {"along a": 4.0, "along b": 4.7, "normal to the ab plane": 13}, "hole_density_of_states_mass_mₑ": 7.6, "effective_density_of_valence_states_at_300_K_per_cm3": 5.3e+20, "valence_top_at": "near k = (0.11, 0, −0.26)", "distance_to_the_next_valence_band_eV": 0.07}, "structure": {"cell": {"a": 12.634, "b": 5.457, "c": 7.004, "beta": 103.1}, "sites": [["Ba", "4i", 0.3382, 0, 0.2942], ["U", "2a", 0, 0, 0], ["P", "4i", 0.3518, 0, 0.7758], ["O", "4i", 0.0302, 0, 0.7625], ["O", "4i", 0.244, 0, 0.6264], ["O", "4i", 0.4486, 0, 0.6811], ["O", "8j", 0.1425, 0.2733, 0.0845]], "relaxed_in": "r²SCAN", "starting_structure": "a measured one from the Crystallography Open Database"}, "ground_state": {"method": "r²SCAN", "program": "dft", "energy_above_hull_meV_per_atom": 6, "magnetic_order": "none"}, "notes_on_the_results": {"notes": ["The conduction band comes within 0.02 eV of its bottom at a point near k = (0.11, 0, −0.26) too.", "Electrons, whose edge lies at the zone-boundary point k = (1, 0, −0.5): 2900 mₑ at 6° from c, 8600 at 6° from the normal to the bc plane and 22000 along b, with a harmonic mean of 5900. Their band comes within 0.02 eV of that edge at a point near k = (0.11, 0, −0.26), where the gap counts as direct. Their density-of-states mass, with all bands and valleys, is 43.8 mₑ. At the edge's own wavevector, the next band lies 0.23 eV higher. Among the states within 0.1 eV of the edge, that vertical distance falls to about 0.18 eV.", "The remaining notes are on the crystal's structure and ground state.", "The crystal lies 6 meV per atom above another structure of this formula, a measured one (COD 4340351) in space group P-1."], "on_the_method": {"known_error": "We have no test on bands as narrow as its electrons' and holes', whose masses depend strongly on the functional, and whose real carriers often hop as small polarons."}}, "run_times": {"this_property": ["r²SCAN single point with band energies, 4 runs (15 atoms, 48 k-points): from 10 s (bands at 72 k-points) to 25 s (bands at 320 k-points) on 16 vCPUs (AMD EPYC), summing to 78 s.", "r²SCAN single point with band energies, 2 runs (15 atoms, 48 k-points): 14 s (bands at 13 k-points) and 15 s (bands at 2 k-points) on 4 vCPUs (AMD EPYC).", "BoltzTraP2, band interpolation and Boltzmann transport (15 atoms, 9 bands, 335 irreducible k-points): 7 s on 4 vCPUs (Intel Xeon).", "Together these used 23 vCPU-minutes."]}}